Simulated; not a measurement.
{"formula": "NaGaH3", "space_group": "P2_1/c", "property": "spin–orbit splittings at the band edges", "method": {"name": "r²SCAN with spin–orbit coupling", "program": "dft", "known_error": "In our tests on 11 semiconductors with no atom heavier than tellurium, r²SCAN's split-off energies were typically 5% under the measured ones (in Carrier and Wei, arXiv:cond-mat/0403409), while its gaps are usually too narrow, and its spin splittings have had only one test against measurement (Sakano et al., arXiv:1205.3005)."}, "notes": ["The bands, and so the gap, were made self-consistent with spin–orbit coupling, with no atom moved.", "The crystal has an inversion, which with time reversal keeps every level twofold, so no band's spins are split.", "Coordinates of k are in the reciprocal axes of the conventional cell.", "The remaining notes are on the crystal's structure and ground state.", "The gap in r²SCAN is typically 20 to 30% too narrow, by our tests."], "structure": {"cell": {"a": 5.919, "b": 4.987, "c": 10.027, "beta": 106.56}, "sites": [["Na", "4e", 0.2054, 0.1375, 0.1738], ["Ga", "4e", 0.3404, 0.636, 0.4264], ["H", "4e", 0.1559, 0.0268, 0.8033], ["H", "4e", 0.1647, 0.7374, 0.0051], ["H", "4e", 0.4322, 0.6295, 0.8462]], "relaxed_in": "r²SCAN", "starting_structure": "a calculated one from the Alexandria database"}, "values": {"r²SCAN_gap_without_the_coupling_eV": 3.9, "r²SCAN_gap_with_the_coupling_eV": 3.9, "valence_top_at": "zone-boundary point k = (0.5, 0, 0)", "conduction_bottom_at": "near k = (0, 0.48, 0)", "valence_spin_splitting_meV": 0, "valence_spin_splitting_coefficient_α_eV_Å": 0, "conduction_spin_splitting_meV": 0, "conduction_spin_splitting_coefficient_α_eV_Å": 0}, "ground_state": {"method": "r²SCAN", "program": "dft", "energy_above_hull_meV_per_atom": 8, "magnetic_order": "none"}, "notes_on_the_results": {"notes": ["Without the coupling, neither edge is a threefold level that lies clear of the other bands, so no split-off energy is given."]}, "run_times": {"this_property": ["r²SCAN+SOC single point with band energies (20 atoms, 36 k-points, with a search for the band edges over many further k-points): 7 s on 16 vCPUs (Intel Xeon)."]}}